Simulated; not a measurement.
{"formula": "PuHIBr", "space_group": "R3m", "property": "effective masses", "method": {"name": "r²SCAN+rVV10 without spin–orbit coupling or phonons, as the bare bands' conductivity masses, averaged over each edge's carriers at 300 K", "program": "The DFT code and BoltzTraP2 26.3.1"}, "notes": ["A carrier's mass is the harmonic mean over directions.", "The distance to the next band is the least at one k-point, among the states within 0.1 eV of the edge.", "The masses are averaged over magnetic domains.", "The moments are held in their order, which a real crystal may have lost at 300 K. Another order, even of nearly the same energy, can halve or double a heavy mass.", "Values are capped at 50 mₑ. A heavier mass is only rough, and the interpolation's noise can make it far too light.", "In reality an actinide's 5f bands are much changed by spin–orbit coupling and by correlation, which are left out, so the figures for any edge that is made of them are only a rough guide.", "The remaining notes are on the crystal's structure and ground state.", "A partly filled 5f shell has several states in r²SCAN, and a calculation can end in one that is up to 0.1 eV per atom above the lowest, with another gap and another ranking of the magnetic orders.", "r²SCAN puts the filled 5f levels of plutonium too high and the empty ones too low, so the real gap may be much wider than r²SCAN's, as it was by 1.5 to 2 eV in our tests of three dioxides. Spin–orbit coupling, which is left out, splits the 5f bands of plutonium, and may change the band gap markedly.", "r²SCAN+rVV10 can choose the wrong magnetic order, or give one to a crystal that really has none."], "caution": "Some of these results are doubtful; see the notes after them.", "structure": {"cell": {"a": 4.004, "c": 22.112}, "sites": [["Pu", "3a", 0, 0, 0], ["H", "3a", 0, 0, 0.3315], ["I", "3a", 0, 0, 0.5681], ["Br", "3a", 0, 0, 0.7527]], "relaxed_in": "r²SCAN+rVV10", "starting_structure": "a calculated one from the Alexandria database"}, "values": {"electron_mass_mₑ": 15, "electron_masses_by_direction_mₑ": {"in the ab plane": 9.9, "along c": "over 50"}, "electron_density_of_states_mass_mₑ": 12, "effective_density_of_conduction_states_at_300_K_per_cm3": 1e+21, "distance_to_the_next_conduction_band_of_its_spin_eV": 0.12, "hole_mass_mₑ": "over 50", "hole_masses_by_direction_mₑ": {"in the ab plane": "over 50", "along c": "over 50"}, "hole_density_of_states_mass_mₑ": 28, "effective_density_of_valence_states_at_300_K_per_cm3": 3.6e+21, "distance_to_the_next_valence_band_of_its_spin_eV": 0.29}, "ground_state": {"method": "r²SCAN+rVV10", "program": "dft", "energy_above_hull_meV_per_atom": 3, "magnetic_order": "antiferromagnetic"}, "notes_on_the_results": {"notes": ["Electrons: 9.87 mₑ in the ab plane and 450 along c, with a harmonic mean of 14.6. Their density-of-states mass, with all bands and valleys, is 11.6 mₑ. At the edge's own wavevector, the next band of its spin lies 0.18 eV higher. Among the states within 0.1 eV of the edge, that vertical distance falls to about 0.12 eV.", "Holes: 84 mₑ in the ab plane and 300 along c, with a harmonic mean of 110. Their density-of-states mass, with all bands and valleys, is 27.5 mₑ. At the edge's own wavevector, the next band of its spin lies 0.29 eV lower. Among the states within 0.1 eV of the edge, that vertical distance is no smaller.", "The gap of these bands, 0.63 eV, is well under HSE06's, 2.83, so their edges may be other states than the real ones, or have other shapes.", "The magnetic cell is twice as large as the crystal's primitive cell. That folds the bands, so the next band can be the same one, brought from another wavevector.", "The remaining notes are on the crystal's structure and ground state.", "The ground state's moments on plutonium are the spins alone, without the orbital moments that spin–orbit coupling brings. The real moments on plutonium, and their order, may be quite different, or they may vanish.", "In its magnetic order, a distortion strains the crystal by up to 0.2% and shifts atoms by up to 0.01 Å, which is averaged out in the structure that is given."], "on_the_method": {"known_error": "We have no test on magnets or on bands as narrow as its electrons' and holes', whose masses depend strongly on the functional, and whose real carriers often hop as small polarons."}}, "run_times": {"this_property": ["r²SCAN+rVV10 single point with band energies, 6 runs (8 atoms, 256 k-points, spin-polarised): from 54 s to 2.1 min (both of those: bands at 75 k-points) on 16 vCPUs, summing to 8.2 min.", "BoltzTraP2, band interpolation and Boltzmann transport (8 atoms, 10 bands, 147 irreducible k-points): 5 s on 4 vCPUs (AMD EPYC).", "Together these used 2.2 vCPU-hours."]}}